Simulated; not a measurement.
{"formula": "PdSe", "space_group": "P4_2/mbc", "property": "relaxed structure and ground state", "method": {"name": "vdW-DF3-opt2", "program": "VASP 6.6.1", "in_general": "The crystal is relaxed with density functional theory in VASP, a plane-wave PAW code, using vdW-DF3-opt2, a nonlocal van der Waals functional, with spin. DFT starts from a learned potential's guess (PET-MAD or PET-OMat) where that lies near the starting structure, and from the starting structure too where the guess goes far. A few collinear magnetic orders are tried wherever a moment survives, and the relaxation keeps the starting symmetry unless such an order lowers it. All this is at 0 K, for perfectly ordered crystals, without zero-point energy, spin–orbit coupling or a Hubbard U. VASP gives the energies, forces and stresses, and our own optimiser moves the atoms and the cell, with the stress corrected for the finite cutoff."}, "values": {"volume_Å3_per_atom": 20.08, "density_g_per_cm3": 7.66, "formation_energy_eV_per_atom": -0.306, "band_gap_eV": 0.13, "least_direct_gap_eV": 0.28, "magnetic_order": "none"}, "structure": {"cell": {"a": 11.691, "c": 7.053}, "sites": [["Pd", "8g", 0.1128, 0.6128, 0.25], ["Pd", "8h", 0.0462, 0.1287, 0], ["Pd", "8h", 0.2318, 0.356, 0], ["Se", "8g", 0.4031, 0.9031, 0.25], ["Se", "16i", 0.1091, 0.8226, 0.2246]], "relaxed_in": "vdW-DF3-opt2", "starting_structure": "a measured one from the Crystallography Open Database", "before_relaxation": {"space_group": "P4_2/mbc", "cell": {"a": 11.565, "c": 6.998}, "sites": [["Pd", "8g", 0.1126, 0.6126, 0.25], ["Pd", "8h", 0.0451, 0.1307, 0], ["Pd", "8h", 0.2318, 0.3578, 0], ["Se", "8g", 0.4033, 0.9033, 0.25], ["Se", "16i", 0.1101, 0.823, 0.2248]]}}, "measured": ["Measured at 153 K: a = 11.565 Å and c = 6.998 Å (Zeitschrift für Kristallographie - New Crystal Structures 216, 485, 2001; COD 8101145). The relaxed volume is 3.0% larger. In the measured cell, the relaxed fractional coordinates put every atom within 0.03 Å of its measured place."], "notes_on_the_results": {"notes": ["Relaxed PdSe: space group P4_2/mbc, 48 atoms in the primitive cell, 20.08 Å³ per atom, 7.66 g/cm³", "Neighbours: Pd1 has 4 Se at 2.46 Å [PdSe₄ square, angles 81 to 93°]. Pd2 has 4 Se (2 at 2.48 and 2 at 2.49 Å) and 1 Pd at 3.20 Å [PdSe₄ square, angles 80 to 103°]. Pd3 has 4 Se (2 at 2.43 and 2 at 2.47 Å) [PdSe₄ square, angles 80 to 93°]. Se1 has 4 Pd (2 at 2.43 and 2 at 2.46 Å). Se2 has 4 Pd at 2.46 to 2.49 Å.", "Formation energy: −0.306 eV per atom, from fcc Pd (space group Fm-3m, ferromagnetic in vdW-DF3-opt2, unlike the real metal) and trigonal Se (space group P3_121).", "Magnetism: no moments survive from a start with parallel spins.", "Band gap (vdW-DF3-opt2): 0.13 eV, indirect, from Γ to a point near k = (0.42, 0, 0.5). The least direct gap is 0.28 eV, at a point near k = (0, 0, 0.4). Here k is in the reciprocal axes of the conventional cell."]}, "run_times": {"this_calculation": ["The learned potential PET-MAD, first guess at the structure, which DFT may not use (48 atoms): 14 s on 4 vCPUs (AMD EPYC).", "VASP, vdW-DF3-opt2 single point, 3 runs (48 atoms): from 7.2 min (24 k-points) to 13 min (32 k-points) on 32 vCPUs (AMD EPYC), summing to 31 min.", "The learned potential PET-OMat, finite-difference Hessian to precondition DFT's relaxation (48 atoms): 11 s on 4 vCPUs (Intel Xeon).", "VASP, vdW-DF3-opt2 relaxation (48 atoms, 12 k-points, 3 steps): 22 min on 32 vCPUs (AMD EPYC).", "VASP, vdW-DF3-opt2 single point with band energies (48 atoms, 24 k-points, bands at 54 k-points): 29 min on 32 vCPUs (AMD EPYC).", "Together these used 44 vCPU-hours."]}}